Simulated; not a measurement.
{"material": "amorphous SiO₂/largely crystalline HfO₂ with an oxide layer of 75% Ga and 25% Sn", "family": "dipole layers between amorphous silica and largely crystalline hafnia", "design": {"dopant": "Ga", "codopant": "Sn", "share": 25}, "added_cations_1e14_per_cm2": {"Ga": 5.44, "Sn": 1.81}, "method": "Learned potentials made this structure. NEP89 quenched the two films, and PET-MAD relaxed them, and then, with every mass set to 25 u, melted the middle of the stack at 5000 K, held it at 3200 K for 4.5 ps, cooled it to 1400 K in 9 ps and then to 100 K, and relaxed it. r²SCAN at 500 eV (PAW, Γ point, dipole correction) then relaxed it for up to 12 steps, towards 0.12 eV/Å. Atoms tagged 0 stayed where the potentials put them, and those tagged 2 moved as one body. The undoped stacks' and crystalline oxides' values were calculated beforehand in the DFT code, with the same PAW files. A threshold shift is the vacuum step of a blank, which is the same stack with a layer of HfO₂, less this stack's.", "check_against_measurements": "This method missed its check: for six elements, differences between mean shifts were 0.32 V off, where 0.25 was allowed and predicting no change gives 0.44. That supports a large change's direction, and not its size. The other quantities are unchecked. No measured shift was compared for Ga. No measured shift was compared for Sn.", "limits": "There is no silicon channel, gate metal or fixed charge, and the layer was put at the interface by hand. The potentials have no explicit long-range electrostatics. PET-MAD's energies favour large dipoles more than r²SCAN's do, so it probably exaggerates differences between layers. The slab's free faces can set its gap. The melt's height is fixed by an assumed volume for each oxide, which the added thickness mostly repeats.", "note": "This is one small glass. Its step scatters from glass to glass by 0.6 to 1.2 V, depending on the layer, so only the mean of many is a prediction. A state's shares are as the DFT code divides it among the atoms, and another division would give other shares.", "zero_of_the_shifts": "The blank only adds HfO₂ to HfO₂, which should shift nothing, yet its vacuum step lies 0.26 ± 0.05 V from that of the stack with no layer, for an unknown cause. So the zero of these shifts is unsure by about that much, and those from the blank were mostly more negative than the measured ones.", "threshold_shift_of_all_cells_V": {"mean": 0.078, "standard_error": 0.067, "cells": 119, "mean_from_the_stack_with_no_layer": 0.344}, "r2SCAN": {"vacuum_step_hafnia_less_silica_eV": -1.603, "slab_gap_eV": 3.813, "highest_filled_state_shares": {"O": 0.96, "Si": 0.0, "Hf": 0.04, "Ga": 0.0, "Sn": 0.0}, "lowest_empty_state_shares": {"O": 0.53, "Si": 0.0, "Hf": 0.25, "Ga": 0.03, "Sn": 0.19}, "threshold_shift_V": -0.023, "largest_force_left_eV_per_angstrom": 0.09, "dopants": {"Ga": {"effective_coordination_number": 3.99, "oxygen_bond_angstrom": 1.858, "share_of_its_oxygens_on_Si": 0.43, "share_of_its_oxygens_on_Hf": 0.65}, "Sn": {"effective_coordination_number": 4.44, "oxygen_bond_angstrom": 1.988, "share_of_its_oxygens_on_Si": 0.11, "share_of_its_oxygens_on_Hf": 0.78}}, "Si_O_Si_bridges": 41, "oxygens_on_one_Si": 14, "O_O_bonds": 0}, "structure_from_the_learned_potentials": {"cell_angstrom": [10.5, 10.5, 29.0], "elements": "O Si O O O O O O O O O O O Si Si Si O O Si Si O O O O Si Si O Si Si O Si O Si O O O O Si O Si Si O O O Si O O O O O Si O O O O O O O Si O Si O Si O O Si Si Si Si O O O O Hf O O O Hf O O O Hf O O Hf O O Hf Hf O O Hf O O O O Hf O O O O Hf Hf O Hf O Hf Hf O Hf O O O Hf O O Hf O O Hf O O O Hf Hf O Hf O O O O Hf Hf O O Hf O O O O O Hf O O Ga O Ga Ga O O O O O O Ga O Ga O O O Sn O Sn O Ga", "tags": "100110001110111100110010000011100110110001111101011010011110000111001100121121222111221122211111122121222221211212221121221121112212211221112221111111111111111111111", "positions_angstrom": [[0.495, 7.225, 12.851], [8.002, 7.991, 6.161], [7.133, 3.147, 7.532], [7.829, 6.509, 9.615], [2.289, 5.95, 11.052], [8.863, 3.274, 5.624], [6.727, 7.056, 5.774], [1.797, 2.548, 8.611], [10.437, 8.339, 15.308], [5.386, 7.034, 13.89], [3.982, 6.432, 15.726], [3.029, 1.208, 6.697], [1.836, 10.419, 12.27], [6.689, 1.937, 11.557], [1.115, 3.372, 11.92], [4.156, 5.967, 14.16], [7.755, 9.486, 5.5], [6.931, 1.698, 5.275], [4.005, 3.058, 12.819], [5.72, 9.68, 12.081], [6.109, 5.636, 7.907], [7.339, 0.576, 7.636], [0.376, 3.501, 10.463], [2.779, 5.827, 8.513], [5.842, 5.8, 6.32], [6.678, 1.872, 8.402], [9.803, 2.257, 8.08], [6.895, 0.259, 6.077], [4.561, 8.911, 9.519], [2.837, 6.627, 13.502], [1.644, 6.139, 12.521], [10.271, 7.116, 8.292], [10.006, 3.238, 6.762], [9.66, 10.308, 12.441], [5.214, 2.537, 11.883], [5.298, 10.439, 6.079], [4.958, 5.882, 10.195], [7.679, 3.572, 13.654], [10.113, 4.796, 7.207], [2.876, 5.554, 6.913], [8.895, 7.682, 8.951], [7.002, 1.95, 9.967], [6.379, 2.894, 14.4], [5.826, 8.018, 9.11], [10.041, 7.26, 14.186], [0.448, 2.087, 12.633], [8.03, 8.326, 7.746], [4.321, 4.527, 13.469], [1.516, 6.285, 6.328], [6.742, 0.428, 12.187], [0.422, 0.624, 11.888], [4.183, 9.732, 8.245], [7.871, 2.76, 12.252], [0.881, 2.665, 6.112], [4.234, 6.1, 6.19], [9.222, 8.628, 10.19], [4.545, 9.57, 13.192], [4.962, 9.932, 10.686], [3.368, 6.347, 9.925], [3.01, 3.944, 6.72], [10.464, 6.344, 6.868], [6.355, 4.455, 5.505], [4.367, 0.51, 7.283], [0.963, 4.701, 12.826], [0.321, 0.924, 10.255], [6.231, 6.468, 9.27], [2.219, 2.569, 7.031], [7.271, 3.165, 5.919], [0.382, 2.282, 9.36], [3.35, 7.964, 9.972], [9.401, 7.14, 5.862], [5.075, 1.674, 8.185], [4.452, 8.765, 17.32], [9.29, 10.112, 23.297], [4.262, 7.704, 20.091], [7.105, 1.79, 17.205], [5.79, 8.648, 21.903], [9.32, 3.106, 19.262], [2.29, 0.871, 21.717], [2.291, 3.396, 21.905], [7.54, 0.905, 23.672], [4.545, 8.695, 15.272], [4.556, 1.406, 17.331], [3.902, 2.388, 20.055], [7.539, 7.53, 22.193], [4.038, 6.156, 23.664], [3.924, 5.031, 19.683], [2.944, 2.225, 16.242], [2.29, 10.113, 23.298], [4.041, 8.964, 23.724], [9.288, 0.866, 21.714], [3.92, 5.29, 17.481], [5.368, 10.321, 19.195], [7.528, 2.25, 20.004], [9.802, 5.856, 14.901], [4.283, 3.82, 16.047], [9.398, 8.811, 16.928], [4.04, 0.906, 23.668], [2.29, 8.646, 21.906], [8.954, 0.145, 15.957], [5.791, 6.122, 21.712], [2.281, 3.892, 19.721], [4.04, 2.281, 22.198], [9.29, 3.391, 21.908], [5.79, 4.865, 23.294], [7.537, 3.716, 23.723], [4.038, 7.532, 22.195], [0.89, 0.471, 19.084], [7.539, 8.964, 23.72], [9.732, 2.085, 16.102], [9.218, 6.798, 17.593], [0.541, 3.713, 23.723], [8.015, 4.784, 19.542], [5.791, 10.114, 23.297], [9.292, 8.643, 21.905], [0.537, 6.154, 23.673], [5.93, 8.415, 18.855], [0.223, 4.715, 19.581], [9.293, 6.115, 21.712], [5.672, 1.828, 19.205], [2.284, 6.12, 21.714], [4.041, 3.715, 23.723], [0.701, 2.315, 20.082], [9.412, 6.288, 19.555], [0.54, 7.526, 22.198], [9.364, 3.785, 17.302], [6.054, 5.371, 19.722], [5.567, 6.466, 18.149], [0.541, 8.962, 23.725], [7.539, 6.157, 23.664], [3.126, 10.102, 15.288], [2.29, 4.864, 23.296], [7.539, 2.278, 22.198], [0.539, 7.428, 20.104], [2.519, 3.64, 17.784], [0.54, 2.278, 22.197], [5.79, 3.398, 21.903], [5.68, 3.799, 18.333], [2.482, 9.609, 19.239], [2.125, 0.937, 17.667], [5.793, 0.872, 21.716], [9.29, 4.863, 23.297], [0.538, 0.903, 23.669], [7.37, 7.287, 19.974], [8.887, 5.333, 16.368], [2.322, 6.382, 17.984], [8.68, 8.94, 11.872], [7.144, 0.112, 16.451], [3.561, 1.988, 14.012], [6.18, 9.68, 15.274], [7.48, 5.103, 13.16], [9.876, 1.494, 18.134], [8.63, 7.775, 13.439], [6.769, 8.397, 12.003], [3.032, 0.206, 13.55], [8.871, 3.214, 14.699], [7.055, 6.82, 13.184], [2.736, 3.139, 11.803], [7.101, 5.154, 16.136], [1.076, 2.246, 15.594], [2.388, 7.662, 19.429], [10.437, 9.382, 18.4], [6.257, 3.398, 16.319], [7.44, 9.126, 17.644], [3.729, 10.356, 18.023]]}, "structure_after_r2SCAN": {"cell_angstrom": [10.5, 10.5, 29.0], "elements": "O Si O O O O O O O O O O O Si Si Si O O Si Si O O O O Si Si O Si Si O Si O Si O O O O Si O Si Si O O O Si O O O O O Si O O O O O O O Si O Si O Si O O Si Si Si Si O O O O Hf O O O Hf O O O Hf O O Hf O O Hf Hf O O Hf O O O O Hf O O O O Hf Hf O Hf O Hf Hf O Hf O O O Hf O O Hf O O Hf O O O Hf Hf O Hf O O O O Hf Hf O O Hf O O O O O Hf O O Ga O Ga Ga O O O O O O Ga O Ga O O O Sn O Sn O Ga", "tags": "100110001110111100110010000011100110110001111101011010011110000111001100121121222111221122211111122121222221211212221121221121112212211221112221111111111111111111111", "positions_angstrom": [[0.551, 7.282, 12.73], [8.002, 7.991, 6.161], [7.133, 3.147, 7.532], [7.84, 6.516, 9.626], [2.356, 5.935, 11.05], [8.863, 3.274, 5.624], [6.727, 7.056, 5.774], [1.797, 2.548, 8.611], [10.591, 8.468, 15.166], [5.446, 7.106, 13.731], [4.16, 6.571, 15.653], [3.029, 1.208, 6.697], [1.908, 10.474, 12.289], [6.752, 2.011, 11.536], [1.153, 3.41, 11.894], [4.232, 6.054, 14.09], [7.755, 9.486, 5.5], [6.931, 1.698, 5.275], [4.067, 3.14, 12.759], [5.782, 9.752, 12.045], [6.109, 5.636, 7.907], [7.339, 0.576, 7.636], [0.388, 3.526, 10.452], [2.779, 5.827, 8.513], [5.842, 5.8, 6.32], [6.678, 1.872, 8.402], [9.803, 2.257, 8.08], [6.895, 0.259, 6.077], [4.585, 8.926, 9.519], [2.844, 6.646, 13.519], [1.686, 6.162, 12.493], [10.271, 7.116, 8.292], [10.006, 3.238, 6.762], [9.723, 10.353, 12.434], [5.287, 2.646, 11.829], [5.298, 10.439, 6.079], [4.983, 5.884, 10.19], [7.824, 3.659, 13.579], [10.113, 4.796, 7.207], [2.876, 5.554, 6.913], [8.895, 7.682, 8.951], [7.044, 1.963, 9.95], [6.538, 2.99, 14.352], [5.842, 8.024, 9.109], [10.144, 7.365, 14.09], [0.511, 2.126, 12.631], [8.03, 8.326, 7.746], [4.385, 4.609, 13.401], [1.516, 6.285, 6.328], [6.78, 0.514, 12.181], [0.491, 0.662, 11.891], [4.183, 9.732, 8.245], [7.965, 2.823, 12.187], [0.881, 2.665, 6.112], [4.234, 6.1, 6.19], [9.235, 8.659, 10.162], [4.618, 9.648, 13.166], [5.006, 9.971, 10.658], [3.402, 6.352, 9.91], [3.01, 3.944, 6.72], [10.464, 6.344, 6.868], [6.355, 4.455, 5.505], [4.367, 0.51, 7.283], [0.992, 4.733, 12.807], [0.364, 0.948, 10.262], [6.246, 6.473, 9.264], [2.219, 2.569, 7.031], [7.271, 3.165, 5.919], [0.384, 2.298, 9.356], [3.385, 7.969, 9.983], [9.401, 7.14, 5.862], [5.075, 1.674, 8.185], [4.692, 8.904, 17.257], [9.573, 10.266, 23.217], [4.527, 7.868, 20.016], [7.332, 1.91, 17.115], [6.073, 8.802, 21.824], [9.578, 3.263, 19.189], [2.573, 1.025, 21.637], [2.574, 3.55, 21.826], [7.824, 1.059, 23.593], [4.711, 8.795, 15.212], [4.786, 1.56, 17.246], [4.189, 2.547, 19.979], [7.822, 7.684, 22.114], [4.322, 6.31, 23.585], [4.174, 5.197, 19.606], [3.161, 2.392, 16.19], [2.574, 10.267, 23.219], [4.324, 9.118, 23.645], [9.571, 1.019, 21.634], [4.159, 5.459, 17.417], [5.608, 10.469, 19.108], [7.801, 2.397, 19.924], [9.963, 5.972, 14.838], [4.502, 3.984, 15.983], [9.62, 8.966, 16.816], [4.324, 1.06, 23.589], [2.574, 8.8, 21.826], [9.166, 0.296, 15.862], [6.074, 6.276, 21.632], [2.545, 4.042, 19.655], [4.323, 2.435, 22.118], [9.573, 3.545, 21.829], [6.073, 5.019, 23.214], [7.82, 3.869, 23.644], [4.322, 7.686, 22.116], [1.12, 0.612, 18.995], [7.822, 9.118, 23.641], [9.926, 2.232, 16.022], [9.429, 6.958, 17.515], [0.824, 3.866, 23.644], [8.283, 4.944, 19.476], [6.074, 10.268, 23.217], [9.575, 8.797, 21.826], [0.82, 6.308, 23.594], [6.196, 8.568, 18.772], [0.481, 4.875, 19.484], [9.577, 6.269, 21.633], [5.944, 1.964, 19.124], [2.568, 6.274, 21.635], [4.324, 3.869, 23.644], [0.972, 2.463, 20.003], [9.68, 6.446, 19.471], [0.823, 7.68, 22.119], [9.55, 3.928, 17.227], [6.322, 5.521, 19.647], [5.818, 6.616, 18.081], [0.824, 9.116, 23.645], [7.823, 6.31, 23.585], [3.282, 10.19, 15.289], [2.573, 5.018, 23.217], [7.822, 2.432, 22.119], [0.801, 7.603, 20.023], [2.756, 3.813, 17.723], [0.824, 2.432, 22.118], [6.073, 3.552, 21.823], [5.943, 3.94, 18.274], [2.72, 9.757, 19.159], [2.372, 1.104, 17.618], [6.076, 1.026, 21.637], [9.573, 5.017, 23.218], [0.821, 1.057, 23.589], [7.64, 7.449, 19.897], [9.063, 5.484, 16.317], [2.567, 6.562, 17.896], [8.731, 9.016, 11.836], [7.344, 0.243, 16.315], [3.687, 2.073, 13.973], [6.371, 9.753, 15.185], [7.606, 5.18, 13.068], [10.126, 1.654, 18.058], [8.7, 7.845, 13.4], [6.842, 8.486, 11.956], [3.111, 0.29, 13.559], [9.035, 3.324, 14.609], [7.139, 6.881, 13.097], [2.777, 3.183, 11.772], [7.282, 5.292, 16.057], [1.282, 2.386, 15.566], [2.657, 7.815, 19.355], [10.69, 9.528, 18.262], [6.46, 3.525, 16.253], [7.669, 9.28, 17.538], [3.972, 10.502, 17.944]]}, "run_times": ["melt and quench of 2 cells with the learned potential PET-MAD, 64 runs (165 atoms): 4,170 to 7,216 s each on 4 vCPUs (AMD EPYC).", "r²SCAN relaxation, 128 runs (165 atoms): 129 to 1,462 s each on 16 vCPUs (AMD EPYC, Intel Xeon).", "HSE06 single point, 4 runs (165 atoms): 573 to 1,313 s each on 16 vCPUs (AMD EPYC, Intel Xeon)."]}